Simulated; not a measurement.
{"material": "amorphous SiO₂/largely crystalline HfO₂ with an oxide layer of 75% Gd and 25% V", "family": "dipole layers between amorphous silica and largely crystalline hafnia", "design": {"dopant": "V", "codopant": "Gd", "share": 75}, "added_cations_1e14_per_cm2": {"Gd": 5.44, "V": 1.81}, "method": "Learned potentials made this structure. NEP89 quenched the two films, and PET-MAD relaxed them, and then, with every mass set to 25 u, melted the middle of the stack at 5000 K, held it at 3200 K for 4.5 ps, cooled it to 1400 K in 9 ps and then to 100 K, and relaxed it. r²SCAN in VASP at 420 eV (PAW, Γ point, dipole correction) then relaxed it for up to 12 steps, towards 0.12 eV/Å. Atoms tagged 0 stayed where the potentials put them, and those tagged 2 moved as one body. A threshold shift is the vacuum step of a blank, which is the same stack with a layer of HfO₂, less this stack's. The learned potential is poor for open 4f shells, so it melted Y in place of Gd, and only the DFT relaxation tells the two apart. There Gd is trivalent, with its 4f electrons held in the core, so their levels are left out of the gap. Our DFT code has no PAW file of Eu, Gd or Yb with 4f in the core, so VASP calculated these cells. The undoped ones are our DFT code's.", "check_against_measurements": "This method missed its check: for six elements, differences between mean shifts were 0.32 V off, where 0.25 was allowed and predicting no change gives 0.44. That supports a large change's direction, and not its size. The other quantities are unchecked. Measured with Gd alone, in other stacks: about −0.35 V from a cap of unknown dose, though +0.11 V without the gate's silicon overlayer (Caraveo-Frescas et al., Applied Physics Letters, 2012). No measured shift was compared for V.", "limits": "There is no silicon channel, gate metal or fixed charge, and the layer was put at the interface by hand. The potentials have no explicit long-range electrostatics. PET-MAD's energies favour large dipoles more than r²SCAN's do, so it probably exaggerates differences between layers. The slab's free faces can set its gap. The melt's height is fixed by an assumed volume for each oxide, which the added thickness mostly repeats.", "note": "This is one small glass. Its step scatters from glass to glass by 0.6 to 1.2 V, depending on the layer, so only the mean of many is a prediction. A state's shares are of its weight inside VASP's PAW spheres, and another division would give other shares.", "zero_of_the_shifts": "The blank only adds HfO₂ to HfO₂, which should shift nothing, yet its vacuum step lies 0.26 ± 0.05 V from that of the stack with no layer, for an unknown cause. So the zero of these shifts is unsure by about that much, and those from the blank were mostly more negative than the measured ones.", "threshold_shift_of_all_cells_V": {"mean": -0.349, "standard_error": 0.066, "cells": 128, "mean_from_the_stack_with_no_layer": -0.084}, "r2SCAN": {"vacuum_step_hafnia_less_silica_eV": -2.114, "slab_gap_eV": 1.849, "highest_filled_state_shares": {"Si": 0.0, "O": 0.97, "Hf": 0.02, "Gd": 0.0, "V": 0.0}, "lowest_empty_state_shares": {"Si": 0.0, "O": 0.15, "Hf": 0.04, "Gd": 0.01, "V": 0.8}, "threshold_shift_V": 0.022, "largest_force_left_eV_per_angstrom": 0.167, "dopants": {"Gd": {"effective_coordination_number": 5.38, "oxygen_bond_angstrom": 2.303, "share_of_its_oxygens_on_Si": 0.31, "share_of_its_oxygens_on_Hf": 0.69}, "V": {"effective_coordination_number": 3.92, "oxygen_bond_angstrom": 1.747, "share_of_its_oxygens_on_Si": 0.0, "share_of_its_oxygens_on_Hf": 0.67}}, "Si_O_Si_bridges": 42, "oxygens_on_one_Si": 12, "O_O_bonds": 0}, "structure_from_the_learned_potentials": {"cell_angstrom": [10.5, 10.5, 30.0], "elements": "Si O Si Si Si O O O O Si O O Si O O O O O Si O O Si O O Si Si O Si O Si O O O O Si O O Si O Si O O O Si Si O Si Si Si O Si O O O Si O O O O O O O O Si O O O O O Si O O O Hf Hf Hf Hf Hf Hf O Hf O Hf O O O O O Hf Hf O O O O Hf O O O Hf O O O O O Hf O O O O Hf Hf Hf Hf O O O O O O O O Hf O Hf O O O Hf O O O O Hf O O O O Hf O Hf O O Hf O Gd Gd Gd O O Gd O O V O O V O O Gd O O O O O O Gd", "tags": "1111011000111011111000110010011000100100011110010011110001100100001101111212212111112121222112222111121212112122121122111121122111221122222212221111111111111111111111", "positions_angstrom": [[9.651, 2.268, 13.41], [8.45, 1.442, 12.559], [3.809, 9.318, 16.033], [2.558, 7.738, 9.682], [8.864, 7.868, 6.614], [0.227, 2.769, 12.329], [2.163, 7.179, 11.143], [5.533, 2.681, 6.951], [7.373, 4.471, 6.311], [2.384, 2.802, 9.167], [2.01, 10.348, 12.089], [9.326, 4.234, 10.596], [4.216, 4.503, 13.816], [10.433, 10.126, 8.842], [4.51, 0.166, 11.054], [9.075, 1.484, 10.034], [7.619, 5.877, 9.64], [4.957, 2.509, 10.06], [7.769, 7.464, 9.628], [9.747, 3.645, 5.662], [7.304, 3.575, 8.755], [9.928, 2.061, 6.042], [5.362, 5.367, 14.608], [7.76, 1.289, 15.406], [4.35, 5.27, 9.071], [6.373, 3.944, 7.462], [2.598, 1.433, 10.003], [0.784, 9.171, 7.83], [3.167, 4.187, 8.952], [1.889, 6.345, 12.501], [0.746, 5.258, 12.071], [6.188, 0.344, 5.932], [8.029, 0.079, 7.778], [1.421, 7.861, 8.516], [0.287, 3.948, 11.226], [2.064, 2.247, 7.703], [4.922, 0.519, 8.285], [5.532, 3.589, 11.146], [10.311, 8.581, 6.693], [8.949, 4.845, 6.444], [3.718, 6.763, 9.151], [1.293, 7.356, 13.623], [3.405, 8.554, 17.434], [8.484, 4.587, 9.286], [5.28, 0.92, 9.853], [1.906, 10.106, 7.147], [2.13, 1.106, 6.57], [7.83, 1.69, 11.054], [5.07, 1.144, 6.785], [5.334, 5.141, 7.803], [2.905, 0.058, 10.81], [2.892, 9.296, 9.805], [6.812, 0.703, 10.283], [6.43, 8.151, 10.315], [7.746, 10.481, 6.172], [3.649, 1.097, 5.987], [9.071, 6.394, 5.939], [5.179, 5.005, 10.452], [4.896, 3.603, 12.621], [9.815, 1.931, 7.671], [0.899, 1.515, 5.572], [8.971, 3.442, 14.245], [9.45, 4.824, 8.001], [9.256, 0.728, 8.61], [8.181, 7.773, 8.099], [7.981, 8.925, 5.732], [3.159, 5.536, 13.106], [7.08, 3.114, 11.325], [8.751, 1.072, 5.455], [7.251, 8.285, 11.775], [6.758, 7.3, 12.951], [1.142, 3.467, 9.981], [7.579, 3.29, 20.025], [7.04, 9.121, 24.116], [8.345, 10.246, 14.101], [8.79, 6.537, 23.017], [5.287, 1.285, 23.014], [1.524, 2.216, 19.155], [5.288, 6.534, 23.018], [10.191, 3.153, 19.859], [7.002, 5.456, 20.161], [1.873, 9.158, 19.85], [6.099, 7.235, 14.834], [8.708, 2.468, 17.733], [1.786, 10.416, 24.485], [8.846, 0.884, 20.785], [0.043, 5.128, 22.538], [1.699, 6.332, 20.91], [0.039, 9.124, 24.117], [1.788, 6.535, 23.022], [0.035, 10.378, 22.533], [9.994, 7.562, 17.133], [2.109, 3.82, 20.247], [3.536, 10.373, 22.53], [0.039, 3.872, 24.119], [7.04, 2.398, 22.727], [1.786, 2.722, 24.542], [5.176, 4.372, 19.679], [6.837, 0.288, 16.81], [7.691, 9.272, 17.952], [7.094, 9.261, 15.359], [8.79, 7.973, 24.544], [0.123, 0.808, 18.834], [5.288, 10.414, 24.487], [7.415, 9.583, 19.947], [0.04, 7.654, 22.727], [8.899, 5.929, 20.829], [5.775, 2.358, 16.972], [8.786, 10.414, 24.491], [3.522, 5.254, 20.444], [8.79, 1.286, 23.016], [3.539, 9.121, 24.115], [0.14, 10.121, 20.438], [1.788, 7.975, 24.545], [3.353, 6.4, 18.811], [4.369, 8.32, 14.919], [7.04, 10.371, 22.531], [3.538, 7.648, 22.729], [5.185, 6.514, 20.874], [3.382, 1.346, 18.758], [4.889, 10.467, 16.497], [4.933, 7.615, 18.685], [0.038, 2.406, 22.724], [3.554, 10.456, 20.376], [9.219, 8.807, 20.191], [7.039, 7.648, 22.728], [8.785, 5.164, 24.488], [8.001, 7.206, 17.528], [5.043, 1.195, 20.933], [7.141, 0.873, 18.931], [5.288, 2.722, 24.541], [3.535, 5.121, 22.535], [0.178, 5.028, 20.499], [5.13, 9.342, 19.701], [7.036, 5.122, 22.533], [3.538, 2.399, 22.727], [5.286, 5.163, 24.491], [3.537, 3.87, 24.118], [8.79, 2.722, 24.544], [1.786, 1.287, 23.013], [1.794, 1.08, 20.905], [5.289, 7.973, 24.541], [7.039, 3.87, 24.116], [1.788, 5.165, 24.498], [7.809, 3.594, 16.028], [10.09, 6.788, 15.043], [3.645, 1.931, 16.268], [8.676, 7.885, 10.953], [5.914, 7.298, 17.021], [1.511, 7.593, 18.232], [6.96, 7.456, 19.46], [3.561, 3.424, 14.824], [0.955, 4.728, 17.022], [9.991, 4.599, 16.266], [9.716, 8.837, 14.358], [8.699, 2.191, 19.386], [2.592, 10.304, 15.54], [7.386, 9.712, 12.467], [1.211, 9.708, 13.87], [1.833, 3.169, 17.304], [7.932, 6.438, 15.601], [7.7, 5.328, 18.256], [1.661, 6.019, 16.242], [10.23, 0.936, 14.165], [0.612, 5.499, 18.557], [5.532, 2.357, 19.181]]}, "structure_after_r2SCAN": {"cell_angstrom": [10.5, 10.5, 30.0], "elements": "Si O Si Si Si O O O O Si O O Si O O O O O Si O O Si O O Si Si O Si O Si O O O O Si O O Si O Si O O O Si Si O Si Si Si O Si O O O Si O O O O O O O O Si O O O O O Si O O O Hf Hf Hf Hf Hf Hf O Hf O Hf O O O O O Hf Hf O O O O Hf O O O Hf O O O O O Hf O O O O Hf Hf Hf Hf O O O O O O O O Hf O Hf O O O Hf O O O O Hf O O O O Hf O Hf O O Hf O Gd Gd Gd O O Gd O O V O O V O O Gd O O O O O O Gd", "tags": "1111011000111011111000110010011000100100011110010011110001100100001101111212212111112121222112222111121212112122121122111121122111221122222212221111111111111111111111", "positions_angstrom": [[9.458, 2.063, 13.377], [8.332, 1.19, 12.477], [3.567, 9.005, 15.895], [2.513, 7.672, 9.704], [8.864, 7.868, 6.614], [0.066, 2.595, 12.336], [2.028, 6.96, 11.079], [5.533, 2.681, 6.951], [7.373, 4.471, 6.311], [2.384, 2.802, 9.167], [2.006, 10.478, 12.176], [9.309, 4.174, 10.593], [4.08, 4.289, 13.752], [10.433, 10.126, 8.842], [4.483, 0.159, 11.058], [9.039, 1.48, 10.023], [7.646, 5.866, 9.652], [4.952, 2.481, 9.997], [7.695, 7.454, 9.592], [9.747, 3.645, 5.662], [7.304, 3.575, 8.755], [9.928, 2.061, 6.042], [5.272, 5.042, 14.598], [7.465, 1.02, 15.257], [4.35, 5.27, 9.071], [6.373, 3.944, 7.462], [2.595, 1.399, 9.968], [0.784, 9.171, 7.83], [3.167, 4.187, 8.952], [1.814, 6.198, 12.489], [0.648, 5.076, 12.228], [6.188, 0.344, 5.932], [8.029, 0.079, 7.778], [1.421, 7.861, 8.516], [0.221, 3.813, 11.281], [2.064, 2.247, 7.703], [4.922, 0.519, 8.285], [5.501, 3.532, 11.11], [10.311, 8.581, 6.693], [8.949, 4.845, 6.444], [3.718, 6.763, 9.151], [1.202, 7.233, 13.575], [3.149, 8.206, 17.267], [8.492, 4.571, 9.283], [5.243, 0.883, 9.836], [1.906, 10.106, 7.147], [2.13, 1.106, 6.57], [7.762, 1.617, 11.004], [5.07, 1.144, 6.785], [5.334, 5.141, 7.803], [2.871, 0.073, 10.858], [2.8, 9.215, 9.994], [6.778, 0.624, 10.224], [6.265, 8.048, 10.186], [7.746, 10.481, 6.172], [3.649, 1.097, 5.987], [9.071, 6.394, 5.939], [5.178, 4.971, 10.453], [4.767, 3.437, 12.537], [9.815, 1.931, 7.671], [0.899, 1.515, 5.572], [8.688, 3.239, 14.121], [9.45, 4.824, 8.001], [9.256, 0.728, 8.61], [8.181, 7.773, 8.099], [7.981, 8.925, 5.732], [3.128, 5.431, 13.054], [7.039, 3.039, 11.342], [8.751, 1.072, 5.455], [6.966, 8.191, 11.698], [6.502, 7.094, 12.797], [1.182, 3.435, 10.079], [7.322, 2.971, 19.869], [6.734, 8.696, 23.91], [8.088, 10.029, 13.983], [8.484, 6.112, 22.811], [4.981, 0.86, 22.808], [1.226, 1.862, 18.977], [4.982, 6.11, 22.812], [9.924, 2.796, 19.683], [6.717, 5.108, 19.955], [1.562, 8.826, 19.684], [5.882, 7.002, 14.681], [8.359, 2.21, 17.548], [1.48, 9.991, 24.279], [8.541, 0.493, 20.62], [-0.263, 4.703, 22.332], [1.407, 5.946, 20.72], [-0.267, 8.699, 23.911], [1.482, 6.11, 22.815], [-0.271, 9.953, 22.327], [9.715, 7.267, 16.916], [1.848, 3.467, 20.013], [3.23, 9.948, 22.324], [-0.267, 3.447, 23.913], [6.733, 1.973, 22.521], [1.48, 2.297, 24.336], [4.904, 4.039, 19.496], [6.575, -0.01, 16.647], [7.406, 8.947, 17.783], [6.869, 8.971, 15.23], [8.484, 7.548, 24.338], [-0.218, 0.488, 18.652], [4.982, 9.989, 24.281], [7.135, 9.22, 19.767], [-0.267, 7.229, 22.52], [8.606, 5.546, 20.638], [5.477, 2.041, 16.801], [8.48, 9.989, 24.285], [3.234, 4.909, 20.238], [8.484, 0.861, 22.81], [3.233, 8.696, 23.909], [-0.178, 9.784, 20.242], [1.482, 7.55, 24.339], [3.082, 6.053, 18.623], [4.144, 8.036, 14.762], [6.734, 9.946, 22.325], [3.232, 7.223, 22.523], [4.891, 6.145, 20.69], [3.068, 0.97, 18.589], [4.643, 10.139, 16.387], [4.665, 7.263, 18.491], [-0.268, 1.981, 22.518], [3.242, 10.08, 20.167], [8.945, 8.441, 19.948], [6.733, 7.223, 22.522], [8.479, 4.739, 24.282], [7.739, 6.913, 17.346], [4.739, 0.783, 20.757], [6.892, 0.537, 18.763], [4.982, 2.297, 24.335], [3.228, 4.696, 22.329], [-0.118, 4.654, 20.302], [4.826, 8.982, 19.504], [6.73, 4.697, 22.327], [3.231, 1.974, 22.521], [4.98, 4.738, 24.285], [3.231, 3.445, 23.912], [8.484, 2.298, 24.338], [1.48, 0.862, 22.807], [1.483, 0.713, 20.711], [4.983, 7.548, 24.335], [6.732, 3.445, 23.91], [1.482, 4.74, 24.292], [7.373, 3.449, 15.838], [9.834, 6.506, 14.784], [3.349, 1.624, 16.081], [8.484, 7.947, 10.971], [5.668, 7.028, 16.842], [1.219, 7.266, 18.061], [6.677, 7.117, 19.29], [3.322, 3.208, 14.68], [0.639, 4.39, 16.842], [9.649, 4.286, 16.132], [9.429, 8.583, 14.116], [8.411, 1.835, 19.18], [2.352, 10.006, 15.43], [6.941, 9.586, 12.462], [0.975, 9.527, 13.733], [1.511, 2.819, 17.141], [7.675, 6.171, 15.435], [7.368, 5.016, 18.033], [1.364, 5.669, 16.033], [9.998, 0.746, 14.178], [0.283, 5.183, 18.38], [5.231, 2.003, 19.021]]}, "run_times": ["melt and quench of 2 cells with the learned potential PET-MAD, 64 runs (166 atoms): 2,123 to 7,068 s each on 4 vCPUs (AMD EPYC, Intel Xeon).", "r²SCAN relaxation in VASP, 128 runs (166 atoms): 1,186 to 7,533 s each on 16 vCPUs (AMD EPYC, Intel Xeon).", "HSE06 single point in VASP, 4 runs (166 atoms): 1,596 to 2,105 s each on 16 vCPUs (AMD EPYC)."]}